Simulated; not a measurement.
{"formula": "KHg2ScCl8", "space_group": "P-1", "property": "relaxed structure and formation energy", "method": {"name": "r²SCAN+rVV10", "program": "dft"}, "notes": ["The values with spin–orbit coupling rest on a further run, with no atom moved. All the others leave it out.", "The hull is built from a list of measured and predicted phases of these elements, in the same method. Most of those were relaxed by a learned potential and then loosely by DFT, which in a few left the potential's cell as it was.", "In our tests the cohesive energies of 22 transition metals missed by 0.4 eV per atom on average, and a compound carries its elements' errors in proportion.", "A label such as Cl1 counts that element's sites, in the structure's order.", "Our list of phases has no other structure of this formula, so none was compared.", "The gap of a halide in r²SCAN+rVV10 is typically 25 to 35% too narrow, by our tests."], "values": {"formation_energy_eV_per_atom": -1.604, "energy_above_hull_meV_per_atom": 54, "cohesive_energy_eV_per_atom": 3.03, "band_gap_eV": 3.01, "gap_is_direct": false, "least_direct_gap_eV": 3.19, "density_g_per_cm3": 3.9, "volume_Å3_per_atom": 27.29, "magnetic_order": "none", "formation_energy_with_spin_orbit_eV_per_atom": -1.6, "band_gap_with_spin_orbit_eV": 3.0, "least_direct_gap_with_spin_orbit_eV": 3.19, "dimensions_of_bonding": 3, "is_polar": false, "nearest_neighbours_Å": {"Hg–Cl": 2.37, "Sc–Cl": 2.43, "K–Cl": 3.01}, "neighbours": {"K": "6 Cl (2 at 3.01, 2 at 3.07 and 2 at 3.15 Å)", "Hg": "5 Cl (2 at 2.37 and 3 at 2.88 to 3.04 Å, the nearest two 168° apart) [1 more Cl at 3.54 Å]", "Sc": "6 Cl (2 at 2.43, 2 at 2.48 and 2 at 2.60 Å) [ScCl₆ octahedron]", "Cl1 and Cl2": "1 Sc at 2.43 to 2.48 Å, 1 Hg at 2.88 to 3.04 Å and 1 K at 3.01 to 3.15 Å", "Cl3": "1 Hg at 2.37 Å and 1 Sc at 2.60 Å (Hg–Cl–Sc 116°)", "Cl4": "2 Hg at 2.37 and 2.90 Å and 1 K at 3.07 Å"}, "lowest_mixture_of_other_formulas": [{"formula": "HgCl2", "space_group": "Pnma", "share_of_atoms": 0.5, "formation_energy_eV_per_atom": -0.845, "structure_is_from": "the Materials Project"}, {"formula": "K3ScCl6", "space_group": "P2_1/c", "share_of_atoms": 0.278, "formation_energy_eV_per_atom": -2.438, "structure_is_from": "the Materials Project"}, {"formula": "ScCl3", "space_group": "R-3", "share_of_atoms": 0.222, "formation_energy_eV_per_atom": -2.51, "structure_is_from": "the Materials Project"}], "energy_above_that_mixture_meV_per_atom": 54}, "structure": {"cell": {"a": 6.399, "b": 6.361, "c": 8.428, "alpha": 73.62, "beta": 84.49, "gamma": 89.56}, "sites": [["K", "1a", 0, 0, 0], ["Hg", "2i", 0.4791, 0.4581, 0.2482], ["Sc", "1b", 0, 0, 0.5], ["Cl", "2i", 0.1064, 0.7218, 0.7486], ["Cl", "2i", 0.1851, 0.8038, 0.3227], ["Cl", "2i", 0.3344, 0.2261, 0.5076], ["Cl", "2i", 0.4104, 0.2522, 0.9904]], "relaxed_in": "r²SCAN+rVV10", "before_relaxation": {"source": "a calculated one from the Alexandria database", "space_group": "P-1", "cell": {"a": 6.631, "b": 6.69, "c": 8.741, "alpha": 73.47, "beta": 83.03, "gamma": 88.1}, "sites": [["K", "1a", 0, 0, 0], ["Hg", "2i", 0.4763, 0.457, 0.2449], ["Sc", "1b", 0, 0, 0.5], ["Cl", "2i", 0.126, 0.7487, 0.738], ["Cl", "2i", 0.1835, 0.8184, 0.3204], ["Cl", "2i", 0.3217, 0.2309, 0.4907], ["Cl", "2i", 0.401, 0.266, 0.9818]]}}, "notes_on_the_results": {"notes": ["DFT reaches this structure both by itself and after a learned potential has taken the relaxation's first steps. No distortion of lower symmetry was looked for, except any that an order of spins or orbitals brings, so the crystal may be unstable against one.", "Through its 5 Cl, Hg shares an edge with 1 Hg, and corners with 3 Sc. Through its 6 Cl, Sc shares corners with 6 Hg. That count leaves out K.", "The formation energy is relative to bcc K, solid Hg, hcp Sc (ferromagnetic in r²SCAN+rVV10, unlike the real metal; the moments lower that metal by about 40 meV per Sc atom) and Cl₂ molecules.", "No moments survive from a start with parallel spins.", "The band gap is indirect, from the zone-boundary point k = (0, 0.5, 0) to Γ. The least direct gap lies at Γ. Here k is in the reciprocal axes of the conventional cell."], "on_the_method": {"known_error": "On compounds with a large volume per atom in our tests, it missed measured formation enthalpies by 0.06 eV per atom and volumes by 1.7% on average. Its competing phases and elements may have used any of our builds. Put on one zero, their energies agreed within 0.13 meV per atom in nine of ten, but about one magnetic run in fifty ended in another state."}}, "run_times": {"relaxation_and_ground_state": ["The learned potential PET-MAD, first guess at the structure, which DFT may not use (12 atoms): 15 s on 4 vCPUs (Intel Xeon).", "r²SCAN+rVV10 single point, 2 runs (12 atoms, 32 k-points, spin-polarised): 8 to 12 s each on 16 vCPUs (Intel Xeon).", "r²SCAN+rVV10 single point (12 atoms, 18 k-points): 10 s on 4 vCPUs (Intel Xeon).", "r²SCAN+rVV10 relaxation, 4 runs (12 atoms): from 7 s (18 k-points, 6 steps) to 22 s (120 k-points, 2 steps) on 16 vCPUs (Intel Xeon), summing to 64 s.", "r²SCAN+rVV10 single point with band energies, 2 runs (12 atoms, 32 k-points): 12 s (bands at 29 k-points) and 15 s (bands at 145 k-points) on 16 vCPUs (Intel Xeon).", "r²SCAN+rVV10+SOC single point with band energies (12 atoms, 18 k-points, bands at 12 k-points): 11 s on 16 vCPUs (Intel Xeon).", "Together these used 34 vCPU-minutes."]}}